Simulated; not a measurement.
{"formula": "MoRh3Pt12", "space_group": "P4/mmm", "property": "electric field gradients and quadrupole couplings", "method": {"name": "r²SCAN", "program": "dft", "known_error": "In our tests on 74 crystals, none a known magnet or with a U, 83 quadrupole couplings lay typically 10% from the measured ones, but small ones can be far off, and in four salts with nearly degenerate d orbitals Fe's Mössbauer splittings were mostly 1.6 to 3 times too large."}, "notes": ["Spin–orbit coupling is left out, which can move the gradients at and beside Pt. In our tests it moved some heavy elements' by next to nothing, and Bi's in Bi₂Se₃ by over half.", "The gradients are those of the magnetic state, whose order, uneven filling of the orbitals or slight distortion can give a site a gradient or an asymmetry that the structure's symmetry forbids.", "The remaining notes are on the crystal's structure and ground state.", "The magnetic orders were compared without spin–orbit coupling, which is strong on Rh, and can change which is lowest."], "caution": "Some of these results are doubtful; see the notes after them.", "values": {"sites": null}, "structure": {"cell": {"a": 3.918, "c": 15.645}, "sites": [["Mo", "1a", 0, 0, 0], ["Rh", "1b", 0, 0, 0.5], ["Rh", "2g", 0, 0, 0.2534], ["Pt", "1c", 0.5, 0.5, 0], ["Pt", "1d", 0.5, 0.5, 0.5], ["Pt", "2h", 0.5, 0.5, 0.2496], ["Pt", "4i", 0, 0.5, 0.1229], ["Pt", "4i", 0, 0.5, 0.3757]], "relaxed_in": "r²SCAN", "starting_structure": "a calculated one from the Alexandria database"}, "ground_state": {"method": "r²SCAN", "program": "dft", "energy_above_hull_meV_per_atom": 56, "magnetic_order": "ferrimagnetic", "kind_of_order_is_decided_in_this_method": false}, "notes_on_the_results": {"notes": ["The gradients are for atoms at rest. Vzz is the tensor's principal value of largest size, in 10²¹ V/m², and η its asymmetry. A site's number counts its element's sites in the structure's order. None is given as a value, since a gradient at Pt didn't settle.", "At Pt1, Vzz = −4.89 along c and η = 0.", "The gradient at Pt2 didn't settle, since its Vzz of about −0.38 changes by 0.26 on a coarser mesh of k-points.", "At Pt3, Vzz = −0.033 along c and η = 0. A coarser mesh of k-points changes it by 71%.", "At Pt4, Vzz = −2.77 at right angles to c and η = 0.08. A coarser mesh of k-points changes it by 5%.", "At Pt5, Vzz = −0.96 at right angles to c and η = 0.05. A coarser mesh of k-points changes it by 17%.", "By Löwdin's projections, Pt1's d orbitals hold 8.88 electrons, and dxy + dx²−y² − (dxz + dyz)/2 − dz² is −0.03, with z along the axis of Vzz; Pt4's d orbitals hold 8.90 electrons, and dxy + dx²−y² − (dxz + dyz)/2 − dz² is −0.01, with z along the axis of Vzz; Pt5's d orbitals hold 8.90 electrons, and dxy + dx²−y² − (dxz + dyz)/2 − dz² is 0.00, with z along the axis of Vzz. These counts move charge from anions to cations, so they compare only between sites with like neighbours, and to about 0.03 electron. A positive imbalance makes Vzz more positive, but uneven p orbitals, which aren't counted, often outweigh it.", "Vzz at other sites: Mo −0.41, Rh1 +0.52, Rh2 −1.08.", "At another element's site that isn't called unsure, a coarser mesh of k-points may change the gradient by up to a quarter, or by 0.04 × 10²¹ V/m² where it is small.", "The remaining notes are on the crystal's structure and ground state.", "The magnetic order is undecided, since the lowest states are too close to rank with confidence. DFT often gives a metal weak moments that the real one lacks, so this one's may not be real."]}, "run_times": {"this_property": ["r²SCAN single point with electric field gradients, 2 runs (16 atoms, spin-polarised, 800 eV cutoff): 2.4 min (392 k-points) and 3.6 min (768 k-points) on 16 vCPUs (Intel Xeon).", "r²SCAN single point (16 atoms, 864 k-points, spin-polarised): 3.6 min on 16 vCPUs (Intel Xeon).", "Together these used 2.6 vCPU-hours."]}}